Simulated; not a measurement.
{"formula": "UPdSb2", "space_group": "P4/nmm", "property": "a calculation that gave no result", "of": {"calculation": "small strains"}, "method": {"name": "small strains, for the crystal as relaxed in r²SCAN", "program": "The DFT code for the ground state"}, "notes": ["The remaining notes are on the crystal's structure and ground state.", "A partly filled 5f shell has several states in r²SCAN, and a calculation can end in one that is up to 0.1 eV per atom above the lowest, with another gap and another ranking of the magnetic orders. In our tests, r²SCAN's volumes for metals with moments on uranium ran from 4% too small to 7% too large.", "DFT can miss strong correlation in the 5f bands of uranium, so the real states at the Fermi level may be quite different.", "r²SCAN can give a metal moments that are too large, or that the real one lacks, and can choose the wrong order."], "caution": "The crystal's structure or ground state is in some doubt; see the notes after the results.", "structure": {"origin_choice": 2, "cell": {"a": 4.398, "c": 9.807}, "sites": [["U", "2c", 0.25, 0.25, 0.2477], ["Pd", "2a", 0.75, 0.25, 0], ["Sb", "2b", 0.75, 0.25, 0.5], ["Sb", "2c", 0.25, 0.25, 0.834]], "relaxed_in": "r²SCAN", "starting_structure": "a calculated one from the Materials Project"}, "ground_state": {"method": "r²SCAN", "program": "dft", "energy_above_hull_meV_per_atom": 0, "magnetic_order": "antiferromagnetic"}, "notes_on_the_results": {"notes": ["A strained cell's electrons did not reach self-consistency.", "The remaining notes are on the crystal's structure and ground state.", "The ground state's moments on uranium are the spins alone, without the orbital moments that spin–orbit coupling brings. The real moments on uranium, and their order, may be quite different, and in many such metals they vanish.", "A distortion to a lower symmetry strains the crystal by up to 1.1% and shifts atoms by up to 0.05 Å, which is averaged out in the structure that is given.", "Spin–orbit coupling takes the ground state's density of states at the Fermi level from 0.57 to 0.41 per eV per atom. So large a change may come from a sharp peak, and is then unreliable."]}, "run_times": {"this_calculation": ["r²SCAN relaxation in a fixed cell for the elastic constants, 6 runs (16 atoms, 330 k-points, spin-polarised): from 17 min (5 steps) to 78 min (7 steps) on 16 vCPUs (AMD EPYC), summing to 3.8 h.", "r²SCAN relaxation in a fixed cell for the elastic constants, with its SCF unconverged, 12 runs (16 atoms, 330 k-points, spin-polarised): 15 to 65 min each on 16 vCPUs (AMD EPYC), summing to 7.9 h.", "Together these used 188 vCPU-hours."]}}